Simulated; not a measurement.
{"formula": "TbB4", "space_group": "P4/mbm", "property": "relaxed structure and formation energy", "method": {"name": "r²SCAN", "program": "our DFT code", "known_error": "On compounds of trivalent lanthanides with 4f in the core in our tests, it missed measured volumes by 1.5% and five formation enthalpies by 0.1 eV per atom on average. Its competing phases and elements may have used one too. Put on one zero, their energies agreed within 0.13 meV per atom in nine of ten, but about one magnetic run in fifty ended in another state."}, "notes": ["A learned potential took the relaxation's first steps, and DFT finished it. No distortion of lower symmetry was looked for, except any that an order of spins or orbitals brings, so the crystal may be unstable against one.", "The hull is built from a list of measured and predicted phases of these elements, in the same method. Most of those were relaxed by a learned potential and then loosely by DFT, which in a few left the potential's cell as it was.", "The states at the Fermi level are averaged over about 0.1 eV.", "A label such as B1 counts that element's sites, in the structure's order.", "Our list of phases has no other structure of this formula, so none was compared.", "Tb is calculated as trivalent, with its 4f electrons held in the core, so their moment and levels are left out. Its PAW file is pslibrary's, regenerated with an added f projector that was set by agreement with VASP.", "Holding 4f in the core leaves false steps in formation energy from one lanthanide to the next. The energy above the hull mostly cancels these steps. A frozen 4f shell overstates the lanthanides' contraction. In our r²SCAN tests against measured cells, insulators' volumes were typically 2% too large with Pr or Nd and 1 to 2% too small with Dy to Tm, against 0.5% too large with Y, La or Lu."], "values": {"formation_energy_eV_per_atom": -0.677, "energy_above_hull_meV_per_atom": 0, "band_gap_eV": 0.0, "states_at_fermi_level_per_eV_per_atom": 0.09, "unenhanced_sommerfeld_coefficient_mJ_per_K2_per_mol_of_atoms": 0.22, "density_g_per_cm3": 6.6, "volume_Å3_per_atom": 10.17, "magnetic_order_without_4f_moments": "none", "dimensions_of_bonding": 3, "is_polar": false, "nearest_neighbours_Å": {"B–B": 1.64, "Tb–B": 2.73}, "neighbours": {"Tb": "18 B at 2.73 to 3.07 Å and 5 Tb (1 at 3.66 and 4 at 3.68 Å)", "B1": "5 B (1 at 1.64 and 4 at 1.75 Å) and 4 Tb at 2.73 Å", "B2": "3 B (2 at 1.72 and 1 at 1.76 Å) and 6 Tb (4 at 2.86 and 2 at 3.07 Å)", "B3": "5 B (1 at 1.72, 2 at 1.75 and 2 at 1.81 Å) and 4 Tb (2 at 2.75 and 2 at 2.83 Å)"}, "lowest_mixture_of_other_formulas": [{"formula": "TbB6", "space_group": "Pm-3m", "share_of_atoms": 0.6, "formation_energy_eV_per_atom": -0.483, "structure_is_from": "the Materials Project"}, {"formula": "Tb2B5", "space_group": "P2_1/c", "share_of_atoms": 0.4, "formation_energy_eV_per_atom": -0.677, "structure_is_by_analogy": true}], "energy_above_that_mixture_meV_per_atom": -117}, "measured": ["Measured at an unlisted temperature: a = 7.120 Å and c = 4.031 Å (Elf et al., Solid State Communications, 1981; COD 1511519). The relaxed volume is 0.4% smaller. In the measured cell, the relaxed fractional coordinates put every atom within 0.06 Å of its measured place.", "The measured magnetic order is antiferromagnetic, non-collinear and nearly planar, at low temperature (quoted by Duc et al., arXiv:1805.03249, 2018). The calculation holds the 4f electrons of Tb in the core, and so leaves out their moments.", "The measured ordered moment of its Tb atoms is 8.94 μB, at 11 K, by neutron diffraction, on a single crystal (Qureshi et al., arXiv:2209.02061, 2022). The calculation holds the 4f electrons of Tb in the core, and so leaves out their moments.", "The measured Néel temperature is 44 K, by neutron diffraction and bulk measurements (quoted by Qureshi et al., arXiv:2209.02061, 2022). The calculation holds the 4f electrons of Tb in the core, and so leaves out their moments.", "The measured direction of the moments is in the basal plane, at 11 K, by neutron diffraction, on a single crystal (Qureshi et al., arXiv:2209.02061, 2022). The calculation holds the 4f electrons of Tb in the core, and so leaves out their moments.", "The measured bulk modulus is 176.1 GPa, with the pressure derivative fixed at 4, at room temperature, by x-ray diffraction under pressure, on a powder (Yusa and Iga, 2025).", "A real order can be non-collinear, or repeat over a longer distance than any of the few arrangements that are calculated.", "An ordered moment that is measured by neutrons includes the orbital part, and in an antiferromagnet is lowered by zero-point fluctuations of the spins, while a calculated one is the spin within a sphere.", "Measured: density 6.55 g/cm³ (ThB4 type, single crystal, calculated from unit cell, neutron diffraction).", "Measured: density 6.5 g/cm³ (tetragonal).", "Measured: density 6.576 g/cm³ (X-ray density).", "Measured: volume 10.22 Å³/atom (diffraction).", "Measured: volume 10.25 Å³/atom (diffraction)."], "structure": {"cell": {"a": 7.11, "c": 4.025}, "sites": [["Tb", "4g", 0.1821, 0.6821, 0], ["B", "4e", 0, 0, 0.2033], ["B", "4h", 0.4126, 0.9126, 0.5], ["B", "8j", 0.0387, 0.1756, 0.5]], "relaxed_in": "r²SCAN", "before_relaxation": {"source": "a measured one from the Crystallography Open Database", "space_group": "P4/mbm", "cell": {"a": 7.12, "c": 4.031}, "sites": [["Tb", "4g", 0.183, 0.683, 0], ["B", "4e", 0, 0, 0.207], ["B", "4h", 0.418, 0.918, 0.5], ["B", "8j", 0.044, 0.176, 0.5]]}}, "notes_on_the_results": {"notes": ["The formation energy is relative to hcp Tb (taken without spin, though weak 5d moments would lower it by about 20 meV per atom) and α-rhombohedral B.", "The relaxed crystal is itself among the listed phases, one from the Materials Project, and the Materials Project or the COD lists a sample in its space group.", "No moments survive from a start with parallel spins.", "Its electrons could fill whole bands, but these overlap the next by at least 0.79 eV."]}, "run_times": {"relaxation_and_ground_state": ["Our DFT code, r²SCAN single point, 3 runs (20 atoms): from 7 s (48 k-points, spin-polarised) to 38 s (160 k-points, spin-polarised, light settings) on 4 vCPUs, summing to 78 s.", "Our DFT code, r²SCAN single point (20 atoms, 432 k-points): 4 s on 16 vCPUs (AMD EPYC).", "Our DFT code, r²SCAN relaxation (20 atoms, 180 k-points, 5 steps): 5 s on 16 vCPUs (AMD EPYC).", "Our DFT code, r²SCAN single point with band energies (20 atoms, 216 k-points, bands at 128 k-points): 28 s on 16 vCPUs (Intel Xeon).", "Together these used 15 vCPU-minutes."]}}